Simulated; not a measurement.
{"formula": "Na2Pb2O3", "space_group": "C2/m", "property": "relaxed structure and formation energy", "method": {"name": "r²SCAN+rVV10", "program": "dft", "known_error": "On layered crystals in our tests, it missed measured formation enthalpies by 0.08 eV per atom and volumes by 1.9% on average. Its competing phases and elements may have used any of our builds. Put on one zero, their energies agreed within 0.13 meV per atom in nine of ten, but about one magnetic run in fifty ended in another state."}, "notes": ["A learned potential took the relaxation's first steps, and DFT finished it. No distortion of lower symmetry was looked for, except any that an order of spins or orbitals brings, so the crystal may be unstable against one.", "The values with spin–orbit coupling rest on a further run, with no atom moved. All the others leave it out. In our tests on four compounds of Pb, formation energies lay 0.12 eV per atom below measured enthalpies on average without the coupling, and 0.03 below with it.", "The hull is built from a list of measured and predicted phases of these elements, in the same method. Most of those were relaxed by a learned potential and then loosely by DFT, which in a few left the potential's cell as it was.", "Without spin–orbit coupling, which lowers free atoms of Tl, Pb, Bi and Po, the cohesive energy is too high.", "A label such as O1 counts that element's sites, in the structure's order.", "The formation energy is relative to bcc Na, fcc Pb and O₂ molecules.", "The gap in r²SCAN+rVV10 is typically 20 to 30% too narrow, by our tests."], "values": {"formation_energy_eV_per_atom": -1.381, "energy_above_hull_meV_per_atom": 39, "cohesive_energy_eV_per_atom": 3.81, "band_gap_eV": 1.87, "gap_is_direct": false, "least_direct_gap_eV": 2.27, "density_g_per_cm3": 6.9, "volume_Å3_per_atom": 17.48, "magnetic_order": "none", "formation_energy_with_spin_orbit_eV_per_atom": -1.325, "band_gap_with_spin_orbit_eV": 1.83, "least_direct_gap_with_spin_orbit_eV": 2.28, "dimensions_of_bonding": 2, "is_polar": false, "nearest_neighbours_Å": {"Pb–O": 2.23, "Na–O": 2.33}, "neighbours": {"Na": "5 O (1 at 2.33, 2 at 2.42 and 2 at 2.43 Å) [NaO₅ square pyramid]", "Pb": "3 O (2 at 2.23 and 1 at 2.26 Å) [PbO₃ trigonal pyramid]", "O1": "2 Pb at 2.26 Å and 4 Na at 2.43 Å", "O2": "2 Pb at 2.23 Å and 3 Na (1 at 2.33 and 2 at 2.42 Å)"}, "shortest_distances_of_other_pairs_Å": {"Na–Na": 3.22, "Na–Pb": 3.25, "Pb–Pb": 3.31}, "lowest_mixture_of_other_formulas": [{"formula": "Na2PbO2", "space_group": "Pbcn", "share_of_atoms": 0.714, "formation_energy_eV_per_atom": -1.469, "structure_is_from": "the Materials Project"}, {"formula": "PbO", "space_group": "P4/nmm", "share_of_atoms": 0.286, "formation_energy_eV_per_atom": -1.271, "structure_is_from": "the Materials Project"}], "energy_above_that_mixture_meV_per_atom": 32}, "structure": {"cell": {"a": 11.177, "b": 3.313, "c": 6.695, "beta": 99.2}, "sites": [["Na", "4i", 0.3652, 0, 0.1106], ["Pb", "4i", 0.1176, 0, 0.3071], ["O", "2a", 0, 0, 0], ["O", "4i", 0.2664, 0, 0.7766]], "relaxed_in": "r²SCAN+rVV10", "before_relaxation": {"source": "a calculated one from the Alexandria database", "space_group": "C2/m", "cell": {"a": 11.435, "b": 3.385, "c": 6.995, "beta": 98.57}, "sites": [["Na", "4i", 0.3644, 0, 0.1061], ["Pb", "4i", 0.1165, 0, 0.297], ["O", "2a", 0, 0, 0], ["O", "4i", 0.2688, 0, 0.7819]]}}, "notes_on_the_results": {"notes": ["Through its 5 O, Na shares edges with 5 Na and 3 Pb, and corners with 2 Na (Na–O–Na 180°) and 4 Pb. Through its 3 O, Pb shares edges with 3 Na, and corners with 4 Na and 3 Pb (Pb–O–Pb 96 to 180°).", "The strongest bonds, judged by their lengths, form layers, and the shortest contact between those is Pb–O at 3.31 Å.", "The crystal lies 39 meV per atom above another structure of this formula, one from our own calculations in space group C2/c. That structure has a formation energy of −1.419 eV per atom and 18.6 Å³ per atom, and is listed with 14 atoms in its primitive cell. On its own mesh of k-points, that structure's gap is 2.7 eV in r²SCAN+rVV10.", "No moments survive from a start with parallel spins.", "The band gap is indirect, from a point near k = (0, 0.54, 0) to the zone-boundary point k = (0.5, 0.5, −0.5). The least direct gap lies at a point near k = (0.03, 0.49, 0). Here k is in the reciprocal axes of the conventional cell."]}, "run_times": {"relaxation_and_ground_state": ["The learned potential PET-MAD, first guess at the structure, which DFT may not use (7 atoms): 14 s on 4 vCPUs (AMD EPYC).", "r²SCAN+rVV10 single point, 2 runs (7 atoms): 4 s (60 k-points) and 21 s (80 k-points, spin-polarised) on 4 vCPUs.", "r²SCAN+rVV10 relaxation, 2 runs (7 atoms, 80 k-points): 10 s (9 steps) and 10 s (2 steps) on 4 vCPUs.", "r²SCAN+rVV10 relaxation (7 atoms, 384 k-points, 2 steps): 16 s on 16 vCPUs (AMD EPYC).", "r²SCAN+rVV10 single point with band energies, 3 runs (7 atoms, 80 k-points): from 4 s (bands at 30 k-points) to 9 s (bands at 156 k-points) on 4 vCPUs (AMD EPYC), summing to 19 s.", "r²SCAN+rVV10+SOC single point with band energies (7 atoms, 60 k-points, bands at 13 k-points): 10 s on 16 vCPUs (Intel Xeon).", "Together these used 12 vCPU-minutes."]}}